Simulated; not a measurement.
{"formula": "MnAg2Au5", "space_group": "I4/mmm", "property": "relaxed structure and formation energy", "method": {"name": "r²SCAN", "program": "dft", "known_error": "On magnetic metals in our tests, it missed measured formation enthalpies by 0.08 eV per atom and volumes by 2% on average. Its competing phases and elements may have used any of our builds. Put on one zero, their energies agreed within 0.13 meV per atom in nine of ten, but about one magnetic run in fifty ended in another state."}, "notes": ["A learned potential took the relaxation's first steps, and DFT finished it. No distortion of lower symmetry was looked for, except any that an order of spins or orbitals brings, so the crystal may be unstable against one.", "The values with spin–orbit coupling rest on a further run, with no atom moved and the spins started along c. All the others leave it out.", "The hull is built from a list of measured and predicted phases of these elements, in the same method. Most of those were relaxed by a learned potential and then loosely by DFT, which in a few left the potential's cell as it was.", "In our tests the cohesive energies of 22 transition metals missed by 0.4 eV per atom on average, and a compound carries its elements' errors in proportion.", "The states at the Fermi level are averaged over about 0.1 eV.", "A label such as Au1 counts that element's sites, in the structure's order.", "The formation energy is relative to antiferromagnetic δ-Mn (lower in r²SCAN than its usual form), fcc Ag and fcc Au.", "Our list of phases has no other structure of this formula, so none was compared.", "A non-collinear magnetic order, of which none was calculated, may be lower.", "r²SCAN can give a metal moments that are too large, or that the real one lacks, and can choose the wrong order."], "caution": "Some of these results are doubtful; see the notes after them.", "values": {"formation_energy_eV_per_atom": -0.148, "energy_above_hull_meV_per_atom": 10, "cohesive_energy_eV_per_atom": 3.41, "band_gap_eV": 0.0, "states_at_fermi_level_per_eV_per_atom": 0.31, "unenhanced_sommerfeld_coefficient_mJ_per_K2_per_mol_of_atoms": 0.74, "density_g_per_cm3": 15.17, "volume_Å3_per_atom": 17.18, "magnetic_order": "antiferromagnetic", "kind_of_order_is_decided_in_this_method": false, "net_moment_μB_per_formula_unit": 0.0, "formation_energy_with_spin_orbit_eV_per_atom": -0.154, "band_gap_with_spin_orbit_eV": 0.0, "states_at_fermi_level_with_spin_orbit_per_eV_per_atom": 0.33, "dimensions_of_bonding": 3, "is_polar": false, "nearest_neighbours_Å": {"Au–Au": 2.87, "Mn–Au": 2.87, "Ag–Ag": 2.89}, "neighbours": {"Mn": "12 Au (8 at 2.87 and 4 at 2.89 Å) [cuboctahedron]", "Ag": "4 Ag at 2.89 Å and 8 Au (4 at 2.91 and 4 at 2.95 Å) [cuboctahedron]", "Au1": "8 Au at 2.87 Å and 4 Mn at 2.89 Å [cuboctahedron]", "Au2": "2 Mn at 2.87 Å, 6 Au (2 at 2.87 and 4 at 2.89 Å) and 4 Ag (2 at 2.91 and 2 at 2.95 Å) [cuboctahedron]"}, "lowest_mixture_of_other_formulas": [{"formula": "AgAu", "space_group": "P4/mmm", "share_of_atoms": 0.5, "formation_energy_eV_per_atom": -0.079, "structure_is_by_analogy": true}, {"formula": "MnAu4", "space_group": "I4/m", "share_of_atoms": 0.312, "formation_energy_eV_per_atom": -0.199, "structure_is_from": "the Materials Project"}, {"formula": "MnAu2", "space_group": "I4/mmm", "share_of_atoms": 0.188, "formation_energy_eV_per_atom": -0.299, "structure_is_from": "the Materials Project"}], "energy_above_that_mixture_meV_per_atom": 10}, "structure": {"cell": {"a": 4.085, "c": 16.468}, "sites": [["Mn", "2a", 0, 0, 0], ["Ag", "4e", 0, 0, 0.2516], ["Au", "2b", 0, 0, 0.5], ["Au", "8g", 0, 0.5, 0.1227]], "relaxed_in": "r²SCAN", "before_relaxation": {"source": "a calculated one from the Alexandria database", "space_group": "I4/mmm", "cell": {"a": 4.14, "c": 16.438}, "sites": [["Mn", "2a", 0, 0, 0], ["Ag", "4e", 0, 0, 0.2511], ["Au", "2b", 0, 0, 0.5], ["Au", "8g", 0, 0.5, 0.1221]]}}, "notes_on_the_results": {"notes": ["The magnetic order is undecided, since the lowest states are too close to rank with confidence.", "In its magnetic order, a distortion strains the crystal by up to 0.3%, which is averaged out in the structure that is given."]}, "run_times": {"relaxation_and_ground_state": ["The learned potential PET-OMat, first guess at the structure, which DFT may not use (8 atoms): 10 s on 4 vCPUs (AMD EPYC).", "r²SCAN single point, 6 runs (spin-polarised): from 9 s (8 atoms, 64 k-points) to 34 s (8 atoms, 800 k-points) on 4 vCPUs (AMD EPYC), summing to 2.1 min.", "r²SCAN single point, 4 runs (16 atoms, spin-polarised): from 11 s (144 k-points, light settings) to 40 s (400 k-points) on 16 vCPUs (AMD EPYC), summing to 84 s.", "r²SCAN relaxation, 2 runs (400 k-points, spin-polarised): 13 s (8 atoms, 5 steps) and 78 s (16 atoms, 4 steps) on 16 vCPUs (AMD EPYC).", "r²SCAN single point (16 atoms, 405 k-points, spin-polarised): 1.9 min on 32 vCPUs (AMD EPYC).", "r²SCAN relaxation (16 atoms, 405 k-points, spin-polarised, 5 steps): 7.6 min on 32 vCPUs (AMD EPYC).", "r²SCAN single point with band energies (16 atoms, 400 k-points, bands at 239 k-points, spin-polarised): 86 s on 16 vCPUs (AMD EPYC).", "r²SCAN single point with density of states (16 atoms, 80 k-points, 640-point k-mesh for the density of states, spin-polarised): 53 s on 16 vCPUs (AMD EPYC).", "r²SCAN+SOC single point with density of states (16 atoms, 80 k-points, 640-point k-mesh for the density of states): 2.5 min on 16 vCPUs (AMD EPYC).", "Together these used 7.3 vCPU-hours."]}}